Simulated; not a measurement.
{"material": "amorphous Ba₀.₇B₀.₃O₁.₁₅ on Si", "family": "amorphous insulators on silicon, germanium and other cubic channels", "design": {"channel": "Si", "host": "Ba", "guest": "B", "share": 0.3, "nitrogen": 0}, "what": "one periodic stack of amorphous Ba₀.₇B₀.₃O₁.₁₅ and Si(001), with two interfaces", "formula": "Ba37B16O77Si88", "method": "A stack is periodic, with two abrupt interfaces on Si(001), and has no native oxide, interlayer, hydrogen or fixed charge. The insulator has just enough extra anions to take the electrons of the faces' cut bonds. The insulator was melted and quenched between the faces by the learned potential PET-MAD, with every mass set to 25 u, under restraints that keep the channel whole, its back bonds free of anions, the anions apart and the film unpolarised. Then r²SCAN relaxed it for up to about eight steps at one k-point, with the channel's inner planes held, and lined up the two sides by the potentials at their atoms. The insulator's edges are medians over 6 cells of the glass alone, which PET-MAD quenched and r²SCAN relaxed. They are from PBE0 with 1/ε∞ of exact exchange, in one snapshot of PET-MAD's zero-point and 300 K vibrations. The channel's edges are HSE06's at r²SCAN's lattice, with the valence edge raised as spin–orbit coupling raises r²SCAN's. The code is our DFT code, but for the channel's lattice and spin–orbit shift and the glass's ε∞, which are VASP's.", "check_against_measurements": {"summary": "This method failed its check, against internal photoemission from one group on 12 channels and photoemission from seven groups on silicon. Between channels, a change in the insulator's conduction edge over the channel's valence edge was 0.68 eV off (root mean square), where 0.5 was allowed and predicting no change gives 0.70. A change of insulator was 0.69 eV off for electrons, against 0.64, and 0.87 for holes, against 0.92. Without silica, both were about twice as far off as predicting no change. Against internal photoemission, the conduction edges of insulators other than silica lay 0.5 eV too low on silicon, on average, and 0.5 eV too high on germanium. Barriers for holes were 0.7 eV too high on average, and Al₂O₃'s and HfO₂'s on silicon 0.9 to 2.3 eV too high. Nine of the alloy channels weren't compared, SiGe among them. The channel's gap, which the barrier for electrons subtracts, is unchecked, as are the density, the permittivity and the bonds.", "properties": {}}, "caveats": ["The potential feels no long-range field, and it sets where the ions near the interface end up, and so the interface's dipole. Melting eight pairs again in r²SCAN moved their mean barriers by up to 0.7 eV, and the standard errors leave that out.", "A stack has a gap if r²SCAN gives it over 0.3 eV at its one k-point. The others are averaged in, and the mean is unsound if they are the majority.", "By our own rule, a cell is partly crystallised if its cations' strongest Bragg peak is over half a perfect crystal's. Glassy ones have 0.15 to 0.4 of it, and some lie between.", "The hybrid's gaps of these glasses can miss those of real films by about 2 eV either way. Silica's is 9.9 eV against a measured 8.9 (Afanas'ev and Stesmans, 2000)."], "this_stack": {"electron_barrier_ev": 1.244, "hole_barrier_ev": 2.708, "r2scan_gap_at_one_k_point_ev": 1.238}, "mean_of_all_stacks": {"electron_barrier_ev": 1.39, "hole_barrier_ev": 2.564, "percent_with_a_gap": 90.0}, "partly_crystallised": false, "strongest_bragg_peak_of_the_cations": 0.248, "mean_atom_of_the_channel_faces": {"bonds_to_insulator_anions": 2.0, "bonds_to_insulator_cations": 0.0, "bonds_along_the_face": 0.0, "share_with_under_four_bonds": 0.0}, "largest_force_left_ev_angstrom": 0.306, "quench_ps": 13.8, "structure_from_learned_potential": {"lattice_angstrom": [[10.88, 0.0, 0.0], [0.0, 10.88, 0.0], [0.0, 0.0, 36.888]], "sites_fractional": [["Si", 0.019, 0.0208, 0.3687], ["Si", 0.2313, 0.238, 0.3698], ["Si", 0.0204, 0.5234, 0.3687], ["Si", 0.2323, 0.7334, 0.3725], ["Si", 0.5307, 0.0121, 0.3676], ["Si", 0.7381, 0.2266, 0.369], ["Si", 0.5209, 0.5176, 0.3688], ["Si", 0.7307, 0.7311, 0.3687], ["Si", 0.127, 0.3793, 0.3324], ["Si", 0.3784, 0.1255, 0.3345], ["Si", 0.1276, 0.8742, 0.3336], ["Si", 0.375, 0.6271, 0.3342], ["Si", 0.6308, 0.3755, 0.3331], ["Si", 0.8785, 0.125, 0.331], ["Si", 0.6294, 0.8716, 0.3301], ["Si", 0.8762, 0.6266, 0.3321], ["Si", 0.0016, 0.2537, 0.295], ["Si", 0.2526, 0.0005, 0.2963], ["Si", 0.0005, 0.7532, 0.2955], ["Si", 0.2535, 0.5021, 0.2956], ["Si", 0.501, 0.2518, 0.2962], ["Si", 0.7533, 0.9997, 0.2944], ["Si", 0.4973, 0.7495, 0.2952], ["Si", 0.7529, 0.4996, 0.2952], ["Si", 0.125, 0.125, 0.2581], ["Si", 0.375, 0.375, 0.2581], ["Si", 0.125, 0.625, 0.2581], ["Si", 0.375, 0.875, 0.2581], ["Si", 0.625, 0.125, 0.2581], ["Si", 0.875, 0.375, 0.2581], ["Si", 0.625, 0.625, 0.2581], ["Si", 0.875, 0.875, 0.2581], ["Si", 0.0, 0.0, 0.2212], ["Si", 0.25, 0.25, 0.2212], ["Si", 0.0, 0.5, 0.2212], ["Si", 0.25, 0.75, 0.2212], ["Si", 0.5, 0.0, 0.2212], ["Si", 0.75, 0.25, 0.2212], ["Si", 0.5, 0.5, 0.2212], ["Si", 0.75, 0.75, 0.2212], ["Si", 0.125, 0.375, 0.1843], ["Si", 0.375, 0.125, 0.1843], ["Si", 0.125, 0.875, 0.1843], ["Si", 0.375, 0.625, 0.1843], ["Si", 0.625, 0.375, 0.1843], ["Si", 0.875, 0.125, 0.1843], ["Si", 0.625, 0.875, 0.1843], ["Si", 0.875, 0.625, 0.1843], ["Si", 0.0, 0.25, 0.1475], ["Si", 0.25, 0.0, 0.1475], ["Si", 0.0, 0.75, 0.1475], ["Si", 0.25, 0.5, 0.1475], ["Si", 0.5, 0.25, 0.1475], ["Si", 0.75, 0.0, 0.1475], ["Si", 0.5, 0.75, 0.1475], ["Si", 0.75, 0.5, 0.1475], ["Si", 0.125, 0.125, 0.1106], ["Si", 0.375, 0.375, 0.1106], ["Si", 0.125, 0.625, 0.1106], ["Si", 0.375, 0.875, 0.1106], ["Si", 0.625, 0.125, 0.1106], ["Si", 0.875, 0.375, 0.1106], ["Si", 0.625, 0.625, 0.1106], ["Si", 0.875, 0.875, 0.1106], ["Si", 0.9985, 0.0018, 0.0729], ["Si", 0.2482, 0.2526, 0.072], ["Si", 0.9981, 0.5022, 0.0731], ["Si", 0.2489, 0.7523, 0.0745], ["Si", 0.4976, 0.0026, 0.0731], ["Si", 0.7485, 0.2513, 0.0731], ["Si", 0.4997, 0.5005, 0.0729], ["Si", 0.7505, 0.7497, 0.0722], ["Si", 0.1238, 0.3812, 0.0348], ["Si", 0.3747, 0.1294, 0.0344], ["Si", 0.1264, 0.8777, 0.0369], ["Si", 0.3748, 0.63, 0.0376], ["Si", 0.6243, 0.3773, 0.035], ["Si", 0.8738, 0.1262, 0.0353], ["Si", 0.6227, 0.8758, 0.0361], ["Si", 0.8762, 0.6262, 0.0339], ["Si", 0.9775, 0.2739, 0.9988], ["Si", 0.2672, 0.9829, 0.9987], ["Si", 0.0246, 0.7364, 0.9986], ["Si", 0.234, 0.53, 0.9995], ["Si", 0.5204, 0.2347, 0.997], ["Si", 0.7264, 0.0189, 0.9993], ["Si", 0.4789, 0.7702, 0.9992], ["Si", 0.7669, 0.4809, 0.9971], ["O", 0.9633, 0.4753, 0.4061], ["Ba", 0.1626, 0.2262, 0.661], ["O", 0.4831, 0.4588, 0.4066], ["Ba", 0.4328, 0.312, 0.6005], ["O", 0.225, 0.1086, 0.7905], ["O", 0.1202, 0.4298, 0.6231], ["O", 0.0191, 0.6124, 0.6471], ["O", 0.8932, 0.5989, 0.4807], ["Ba", 0.6109, 0.098, 0.9134], ["O", 0.976, 0.8616, 0.7874], ["O", 0.4305, 0.9508, 0.888], ["O", 0.2112, 0.7499, 0.7129], ["B", 0.0597, 0.8085, 0.8667], ["O", 0.7636, 0.9706, 0.9594], ["Ba", 0.1642, 0.8628, 0.6486], ["Ba", 0.7726, 0.6339, 0.6214], ["O", 0.8353, 0.8219, 0.5441], ["Ba", 0.9848, 0.0135, 0.9334], ["O", 0.2552, 0.2751, 0.4117], ["O", 0.1033, 0.3398, 0.8808], ["O", 0.0777, 0.9357, 0.8693], ["O", 0.3775, 0.3401, 0.6694], ["O", 0.1221, 0.6305, 0.3806], ["O", 0.6334, 0.8672, 0.8844], ["Ba", 0.9969, 0.5958, 0.8192], ["Ba", 0.7854, 0.98, 0.6672], ["O", 0.084, 0.5094, 0.5029], ["Ba", 0.4819, 0.9166, 0.7256], ["O", 0.31, 0.4207, 0.8777], ["Ba", 0.0251, 0.5561, 0.7148], ["O", 0.0701, 0.3042, 0.725], ["B", 0.8123, 0.8598, 0.5092], ["O", 0.7224, 0.522, 0.9574], ["O", 0.5191, 0.7188, 0.9602], ["O", 0.2686, 0.7885, 0.4115], ["O", 0.6003, 0.491, 0.5883], ["O", 0.4308, 0.1612, 0.4746], ["Ba", 0.4177, 0.9098, 0.5727], ["B", 0.7508, 0.9972, 0.7505], ["O", 0.5493, 0.7033, 0.5824], ["B", 0.2647, 0.2012, 0.5361], ["O", 0.2699, 0.3207, 0.5477], ["O", 0.3394, 0.0718, 0.6243], ["B", 0.3919, 0.0575, 0.6584], ["Ba", 0.1009, 0.0112, 0.7414], ["Ba", 0.7034, 0.6163, 0.5288], ["O", 0.0225, 0.2289, 0.9594], ["Ba", 0.7129, 0.2436, 0.7896], ["O", 0.4821, 0.2741, 0.9563], ["B", 0.6828, 0.4614, 0.8453], ["Ba", 0.0272, 0.3346, 0.5515], ["O", 0.4523, 0.7363, 0.8775], ["Ba", 0.5003, 0.5014, 0.9243], ["O", 0.5172, 0.0614, 0.6641], ["B", 0.9641, 0.5003, 0.491], ["O", 0.4112, 0.9561, 0.4981], ["O", 0.2939, 0.4834, 0.9625], ["Ba", 0.3664, 0.5623, 0.6755], ["Ba", 0.0467, 0.1798, 0.8313], ["O", 0.3718, 0.8752, 0.9893], ["O", 0.2157, 0.0203, 0.9593], ["Ba", 0.733, 0.4776, 0.4368], ["O", 0.9465, 0.1949, 0.7687], ["Ba", 0.9962, 0.7542, 0.4399], ["Ba", 0.0371, 0.9475, 0.5507], ["Ba", 0.3683, 0.5905, 0.8269], ["O", 0.5932, 0.5131, 0.8238], ["B", 0.5145, 0.5858, 0.5915], ["O", 0.656, 0.4067, 0.8782], ["O", 0.2423, 0.5815, 0.7538], ["Ba", 0.299, 0.3213, 0.7648], ["B", 0.4121, 0.0805, 0.502], ["O", 0.635, 0.1181, 0.3766], ["B", 0.6262, 0.6744, 0.6885], ["O", 0.8337, 0.133, 0.8804], ["O", 0.6248, 0.6263, 0.3802], ["O", 0.0092, 0.018, 0.6525], ["O", 0.8046, 0.4553, 0.8321], ["Ba", 0.2974, 0.0257, 0.432], ["Ba", 0.7575, 0.7436, 0.9346], ["O", 0.7917, 0.2549, 0.409], ["O", 0.9082, 0.3835, 0.4904], ["Ba", 0.0133, 0.27, 0.4361], ["O", 0.7113, 0.0809, 0.7254], ["O", 0.6573, 0.5539, 0.6798], ["B", 0.8982, 0.8171, 0.762], ["O", 0.3112, 0.0316, 0.6876], ["O", 0.1591, 0.1452, 0.525], ["O", 0.8702, 0.3742, 0.9876], ["O", 0.7013, 0.8359, 0.4917], ["O", 0.8782, 0.6954, 0.756], ["Ba", 0.7471, 0.0008, 0.4387], ["B", 0.1998, 0.3939, 0.8616], ["Ba", 0.2879, 0.925, 0.8287], ["O", 0.5349, 0.6916, 0.7143], ["O", 0.3962, 0.558, 0.6036], ["O", 0.7786, 0.7807, 0.4073], ["O", 0.9053, 0.9208, 0.4896], ["B", 0.0354, 0.5241, 0.6204], ["O", 0.9733, 0.9879, 0.4092], ["B", 0.9615, 0.2942, 0.7455], ["O", 0.5027, 0.9527, 0.4068], ["Ba", 0.5046, 0.7608, 0.454], ["Ba", 0.6776, 0.5468, 0.7593], ["O", 0.8396, 0.9081, 0.7383], ["Ba", 0.2756, 0.7874, 0.9252], ["Ba", 0.8154, 0.9315, 0.8428], ["O", 0.979, 0.7935, 0.9609], ["O", 0.1811, 0.4151, 0.8244], ["O", 0.6809, 0.7737, 0.6718], ["O", 0.945, 0.7568, 0.8717], ["Ba", 0.387, 0.3929, 0.4651], ["O", 0.6235, 0.1257, 0.9887], ["O", 0.135, 0.6384, 0.9871], ["Ba", 0.2061, 0.5993, 0.5616], ["O", 0.3121, 0.7874, 0.7705], ["O", 0.97, 0.5356, 0.5879], ["B", 0.2557, 0.7072, 0.7463], ["O", 0.5538, 0.555, 0.4804], ["Ba", 0.5911, 0.2851, 0.6929], ["B", 0.5075, 0.8493, 0.8832], ["Ba", 0.8684, 0.3551, 0.9056], ["O", 0.3782, 0.1321, 0.537], ["O", 0.1263, 0.1271, 0.3766], ["O", 0.8705, 0.3838, 0.7434], ["O", 0.1597, 0.7349, 0.8576], ["O", 0.2042, 0.8208, 0.576], ["O", 0.5379, 0.3385, 0.7537], ["Ba", 0.2456, 0.2705, 0.937], ["O", 0.7015, 0.9916, 0.784]]}, "structure_after_r2scan": {"lattice_angstrom": [[10.88, 0.0, 0.0], [0.0, 10.88, 0.0], [0.0, 0.0, 36.888]], "sites_fractional": [["Si", 0.0171, 0.0178, 0.3683], ["Si", 0.2276, 0.2374, 0.3685], ["Si", 0.0164, 0.5223, 0.3678], ["Si", 0.231, 0.7296, 0.3714], ["Si", 0.5246, 0.0146, 0.3677], ["Si", 0.7346, 0.2261, 0.3684], ["Si", 0.5174, 0.5156, 0.3672], ["Si", 0.7262, 0.7304, 0.3676], ["Si", 0.1231, 0.378, 0.3318], ["Si", 0.3749, 0.1261, 0.334], ["Si", 0.1271, 0.873, 0.3334], ["Si", 0.3727, 0.6255, 0.3332], ["Si", 0.6297, 0.3749, 0.3325], ["Si", 0.8752, 0.1226, 0.3312], ["Si", 0.6248, 0.8737, 0.3303], ["Si", 0.8735, 0.6268, 0.3316], ["Si", 0.9992, 0.2509, 0.2948], ["Si", 0.2512, 0.9998, 0.2959], ["Si", 0.0, 0.7523, 0.2952], ["Si", 0.251, 0.5007, 0.2951], ["Si", 0.5003, 0.2506, 0.2959], ["Si", 0.751, 0.9984, 0.2942], ["Si", 0.4965, 0.7488, 0.2949], ["Si", 0.7517, 0.4989, 0.2947], ["Si", 0.125, 0.125, 0.2581], ["Si", 0.375, 0.375, 0.2581], ["Si", 0.125, 0.625, 0.2581], ["Si", 0.375, 0.875, 0.2581], ["Si", 0.625, 0.125, 0.2581], ["Si", 0.875, 0.375, 0.2581], ["Si", 0.625, 0.625, 0.2581], ["Si", 0.875, 0.875, 0.2581], ["Si", 0.0, 0.0, 0.2212], ["Si", 0.25, 0.25, 0.2212], ["Si", 0.0, 0.5, 0.2212], ["Si", 0.25, 0.75, 0.2212], ["Si", 0.5, 0.0, 0.2212], ["Si", 0.75, 0.25, 0.2212], ["Si", 0.5, 0.5, 0.2212], ["Si", 0.75, 0.75, 0.2212], ["Si", 0.125, 0.375, 0.1843], ["Si", 0.375, 0.125, 0.1843], ["Si", 0.125, 0.875, 0.1843], ["Si", 0.375, 0.625, 0.1843], ["Si", 0.625, 0.375, 0.1843], ["Si", 0.875, 0.125, 0.1843], ["Si", 0.625, 0.875, 0.1843], ["Si", 0.875, 0.625, 0.1843], ["Si", 0.0, 0.25, 0.1475], ["Si", 0.25, 0.0, 0.1475], ["Si", 0.0, 0.75, 0.1475], ["Si", 0.25, 0.5, 0.1475], ["Si", 0.5, 0.25, 0.1475], ["Si", 0.75, 0.0, 0.1475], ["Si", 0.5, 0.75, 0.1475], ["Si", 0.75, 0.5, 0.1475], ["Si", 0.125, 0.125, 0.1106], ["Si", 0.375, 0.375, 0.1106], ["Si", 0.125, 0.625, 0.1106], ["Si", 0.375, 0.875, 0.1106], ["Si", 0.625, 0.125, 0.1106], ["Si", 0.875, 0.375, 0.1106], ["Si", 0.625, 0.625, 0.1106], ["Si", 0.875, 0.875, 0.1106], ["Si", 0.0001, 0.9999, 0.0735], ["Si", 0.2497, 0.2509, 0.0725], ["Si", 0.9994, 0.5003, 0.0732], ["Si", 0.2498, 0.7513, 0.0749], ["Si", 0.4992, 0.0007, 0.0733], ["Si", 0.749, 0.2503, 0.0735], ["Si", 0.5009, 0.499, 0.0735], ["Si", 0.7518, 0.7484, 0.0726], ["Si", 0.1264, 0.3784, 0.0354], ["Si", 0.3756, 0.127, 0.0351], ["Si", 0.1269, 0.8758, 0.0374], ["Si", 0.3759, 0.6274, 0.0387], ["Si", 0.6243, 0.3755, 0.0356], ["Si", 0.8746, 0.1236, 0.0367], ["Si", 0.6248, 0.8735, 0.0365], ["Si", 0.876, 0.6238, 0.0345], ["Si", 0.9787, 0.2692, 0.0008], ["Si", 0.27, 0.9787, 0.9998], ["Si", 0.026, 0.7323, 0.0], ["Si", 0.2372, 0.5277, 0.0004], ["Si", 0.5223, 0.2314, 0.9982], ["Si", 0.729, 0.0181, 0.0004], ["Si", 0.4802, 0.7655, 0.0006], ["Si", 0.7681, 0.4762, 0.998], ["O", 0.9599, 0.4803, 0.4064], ["Ba", 0.1549, 0.1983, 0.6636], ["O", 0.4798, 0.4602, 0.4057], ["Ba", 0.4269, 0.2684, 0.602], ["O", 0.2188, 0.0855, 0.7929], ["O", 0.119, 0.4488, 0.644], ["O", 0.9753, 0.6151, 0.6518], ["O", 0.8861, 0.5944, 0.4819], ["Ba", 0.6162, 0.0969, 0.9123], ["O", 0.9694, 0.831, 0.7891], ["O", 0.4363, 0.9425, 0.8872], ["O", 0.2245, 0.7153, 0.713], ["B", 0.0669, 0.7821, 0.8685], ["O", 0.7684, 0.9707, 0.9605], ["Ba", 0.1518, 0.833, 0.6526], ["Ba", 0.7479, 0.5928, 0.6245], ["O", 0.8133, 0.8228, 0.542], ["Ba", 0.9904, 0.0045, 0.9345], ["O", 0.2516, 0.2758, 0.4104], ["O", 0.104, 0.3246, 0.8837], ["O", 0.0851, 0.9091, 0.872], ["O", 0.3699, 0.2977, 0.671], ["O", 0.1207, 0.6271, 0.3796], ["O", 0.6377, 0.8552, 0.8867], ["Ba", 0.9966, 0.5673, 0.8223], ["Ba", 0.776, 0.9346, 0.6726], ["O", 0.0619, 0.4901, 0.5093], ["Ba", 0.468, 0.8733, 0.7248], ["O", 0.3094, 0.4075, 0.8804], ["Ba", 0.0229, 0.5237, 0.7165], ["O", 0.0617, 0.2724, 0.7287], ["B", 0.7915, 0.8534, 0.5063], ["O", 0.7239, 0.5135, 0.9577], ["O", 0.5189, 0.7115, 0.9617], ["O", 0.2694, 0.7779, 0.4114], ["O", 0.592, 0.4563, 0.5845], ["O", 0.3649, 0.1548, 0.4805], ["Ba", 0.3967, 0.8783, 0.5726], ["B", 0.7337, 0.9574, 0.7555], ["O", 0.5267, 0.6665, 0.5823], ["B", 0.2171, 0.1787, 0.5474], ["O", 0.2222, 0.2924, 0.5629], ["O", 0.3308, 0.0402, 0.6245], ["B", 0.3863, 0.0257, 0.6582], ["Ba", 0.0795, 0.992, 0.7432], ["Ba", 0.6835, 0.613, 0.5281], ["O", 0.0226, 0.2209, 0.9615], ["Ba", 0.7055, 0.2082, 0.7956], ["O", 0.4833, 0.271, 0.9576], ["B", 0.6804, 0.4229, 0.8504], ["Ba", 0.9714, 0.3105, 0.5506], ["O", 0.4554, 0.7271, 0.8776], ["Ba", 0.5035, 0.4903, 0.9239], ["O", 0.5125, 0.0295, 0.6628], ["B", 0.9483, 0.4912, 0.4925], ["O", 0.3419, 0.9442, 0.5002], ["O", 0.2991, 0.4837, 0.9633], ["Ba", 0.3553, 0.5218, 0.6769], ["Ba", 0.0461, 0.1595, 0.8358], ["O", 0.374, 0.8708, 0.9906], ["O", 0.2203, 0.0158, 0.96], ["Ba", 0.7273, 0.475, 0.435], ["O", 0.9362, 0.1676, 0.773], ["Ba", 0.9865, 0.7424, 0.4363], ["Ba", 0.0415, 0.8958, 0.5411], ["Ba", 0.3662, 0.5721, 0.8285], ["O", 0.5913, 0.4842, 0.8311], ["B", 0.5016, 0.5451, 0.5904], ["O", 0.6519, 0.3512, 0.8805], ["O", 0.2357, 0.5506, 0.756], ["Ba", 0.2919, 0.2936, 0.768], ["B", 0.3479, 0.0675, 0.5062], ["O", 0.6284, 0.1212, 0.3772], ["B", 0.6079, 0.6309, 0.6925], ["O", 0.8464, 0.1144, 0.8809], ["O", 0.6191, 0.6266, 0.3792], ["O", 0.0036, 0.9917, 0.6707], ["O", 0.8034, 0.4258, 0.8382], ["Ba", 0.2815, 0.0158, 0.4296], ["Ba", 0.7559, 0.74, 0.9388], ["O", 0.7886, 0.2545, 0.4087], ["O", 0.8885, 0.3762, 0.4881], ["Ba", 0.0094, 0.2718, 0.4334], ["O", 0.6898, 0.0364, 0.7297], ["O", 0.6338, 0.5117, 0.681], ["B", 0.8889, 0.7809, 0.7654], ["O", 0.3079, 0.0, 0.6877], ["O", 0.1095, 0.1252, 0.5365], ["O", 0.873, 0.3707, 0.9893], ["O", 0.6783, 0.8342, 0.4897], ["O", 0.875, 0.6578, 0.7601], ["Ba", 0.7454, 0.9956, 0.4356], ["B", 0.2008, 0.3766, 0.8642], ["Ba", 0.2915, 0.903, 0.8289], ["O", 0.5279, 0.6447, 0.7212], ["O", 0.3903, 0.5096, 0.6056], ["O", 0.7715, 0.7761, 0.4072], ["O", 0.8885, 0.9018, 0.4853], ["B", 0.0181, 0.5146, 0.6323], ["O", 0.9766, 0.9816, 0.4093], ["B", 0.9527, 0.2654, 0.7492], ["O", 0.4961, 0.9565, 0.4073], ["Ba", 0.4989, 0.7439, 0.4458], ["Ba", 0.6733, 0.5116, 0.7645], ["O", 0.8185, 0.8655, 0.743], ["Ba", 0.2817, 0.7784, 0.9266], ["Ba", 0.823, 0.9054, 0.8462], ["O", 0.9785, 0.788, 0.9624], ["O", 0.1829, 0.3924, 0.8269], ["O", 0.6548, 0.7332, 0.675], ["O", 0.9526, 0.7296, 0.8736], ["Ba", 0.3769, 0.3867, 0.4618], ["O", 0.6267, 0.1246, 0.9896], ["O", 0.1362, 0.6345, 0.9884], ["Ba", 0.1891, 0.55, 0.5709], ["O", 0.3121, 0.7535, 0.7724], ["O", 0.9612, 0.4826, 0.5996], ["B", 0.2576, 0.674, 0.7477], ["O", 0.5453, 0.5463, 0.4789], ["Ba", 0.5802, 0.2452, 0.6973], ["B", 0.512, 0.8397, 0.8836], ["Ba", 0.8727, 0.3426, 0.909], ["O", 0.3296, 0.1114, 0.5431], ["O", 0.1216, 0.1273, 0.3763], ["O", 0.8633, 0.3557, 0.7467], ["O", 0.1667, 0.7095, 0.8588], ["O", 0.1926, 0.7819, 0.5813], ["O", 0.5336, 0.303, 0.7586], ["Ba", 0.2469, 0.2652, 0.9408], ["O", 0.6933, 0.9597, 0.7901]]}, "definitions": "The barrier for holes is the channel's valence edge less the insulator's, and that for electrons is the insulator's conduction edge less the channel's. By our own rule, the glass's valence edge passes over one filled level for every 20 anions, which in oxides usually puts it 0.2 to 0.7 eV under the highest, and with nitrogen can put it further. Its conduction edge passes over up to as many empty levels that are spread over fewer than ten atoms.", "run_times": ["r²SCAN and HSE06 on the channel's crystal in our DFT code (8 atoms): 26 s on 16 vCPUs (Intel Xeon).", "melt, quench and vibrations of the glass with PET-MAD, 6 runs (101 atoms): 914 to 1,956 s each on 4 vCPUs (AMD EPYC, Intel Xeon).", "r²SCAN relaxation of the glass in our DFT code, 6 runs (101 atoms): 551 to 1,514 s each on 16 vCPUs (Intel Xeon).", "levels of the glass in our DFT code, once with HSE06 and twice with dielectric-dependent PBE0, 6 runs (101 atoms): 337 to 526 s each on 16 vCPUs (Intel Xeon).", "melt and quench of the insulator on the channel with PET-MAD, 10 runs (218 atoms): 871 to 1,357 s each on 16 vCPUs (AMD EPYC).", "r²SCAN relaxation of the stack in our DFT code, 10 runs (218 atoms): 170 to 433 s each on 16 vCPUs (AMD EPYC, Intel Xeon)."]}